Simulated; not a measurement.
{"material": "amorphous Ge₂₃Te₄₈Se₂₉", "nominal_atomic_percent": {"Ge": 23.0, "Se": 29.0, "Te": 48.0}, "how_its_cells_were_made": "A learned potential (a NEP) cooled 6 melts of about 100 atoms (starting temperature 1200 K) at 0.7 K/ps, under 0.3 GPa, and another, PET-MAD, annealed them. VASP, in r²SCAN+rVV10 without spin, then relaxed each glass's atoms and volume at 0 K. The melts were cooled under a load, which was chosen to bring six trial glasses near their measured densities. So fast a quench leaves more disorder than a real glass has, and the composition may really crystallise or unmix.", "cell": "Number 2 of 6. One cell's values scatter about the glass's.", "atoms_in_the_cell": {"Ge": 23, "Se": 29, "Te": 48}, "structure": {"method": "A learned potential's quench, last relaxed in r²SCAN+rVV10 by our DFT code.", "cubic_cell_side_angstrom": 14.97, "positions_angstrom": {"Ge": [[5.19, 8.46, 10.9], [12.95, 9.01, 10.51], [8.4, 11.51, 0.85], [10.83, 3.53, 3.84], [11.86, 11.54, 2.15], [11.36, 13.74, 10.09], [2.0, 9.1, 4.16], [2.35, 3.88, 7.72], [8.02, 0.62, 8.8], [3.63, 6.55, 1.74], [11.77, 6.02, 5.96], [13.02, 1.12, 12.17], [10.27, 8.97, 7.79], [11.43, 3.88, 13.88], [2.26, 2.21, 4.07], [1.44, 8.97, 11.66], [14.97, 3.5, 14.27], [5.43, 5.21, 9.25], [0.91, 6.97, 6.79], [3.06, 2.75, 0.61], [14.59, 3.65, 5.64], [0.17, 6.46, 9.07], [10.12, 10.04, 4.85]], "Se": [[14.92, 10.32, 10.35], [11.4, 1.49, 13.87], [2.89, 5.72, 6.31], [9.12, 8.67, 3.19], [3.64, 3.75, 9.75], [3.46, 10.11, 11.13], [0.23, 3.13, 3.32], [10.68, 12.21, 4.11], [12.85, 7.07, 9.12], [10.54, 10.6, 0.36], [11.36, 1.84, 2.31], [8.66, 10.36, 6.71], [0.96, 9.27, 6.32], [14.52, 2.97, 11.97], [7.54, 10.37, 2.79], [2.27, 0.8, 9.55], [14.22, 6.14, 5.24], [5.64, 0.59, 8.91], [13.21, 4.77, 0.24], [12.12, 1.04, 9.95], [4.61, 7.4, 8.86], [11.06, 10.27, 9.67], [1.34, 6.66, 11.11], [1.57, 7.14, 2.93], [6.97, 10.66, 14.1], [11.63, 4.73, 11.65], [11.49, 5.8, 3.48], [2.63, 1.89, 6.44], [11.91, 8.9, 6.0]], "Te": [[9.19, 0.55, 6.47], [7.97, 2.85, 1.13], [8.44, 14.12, 1.0], [13.42, 9.45, 2.48], [3.91, 13.16, 6.19], [7.1, 0.73, 4.73], [8.18, 14.16, 13.08], [13.16, 13.66, 1.36], [11.96, 2.99, 6.13], [3.78, 8.95, 14.96], [5.15, 14.67, 2.08], [2.12, 12.61, 14.6], [8.79, 10.04, 12.37], [3.17, 13.27, 12.14], [14.17, 14.71, 7.29], [14.36, 13.87, 12.35], [7.07, 10.18, 10.26], [1.14, 8.71, 14.28], [9.24, 6.74, 8.58], [7.17, 1.73, 12.54], [6.52, 4.25, 7.09], [1.9, 0.81, 12.18], [8.85, 2.51, 10.42], [7.6, 6.61, 6.26], [1.39, 13.62, 8.62], [14.86, 12.88, 5.07], [4.51, 9.5, 4.68], [4.68, 0.96, 14.56], [12.96, 0.08, 3.7], [8.19, 3.88, 3.69], [10.36, 6.91, 12.17], [5.54, 7.22, 3.54], [5.46, 6.9, 12.91], [0.84, 1.31, 0.45], [0.71, 11.05, 2.81], [14.92, 3.93, 8.77], [11.8, 12.67, 12.41], [8.75, 13.36, 9.94], [12.5, 8.43, 12.98], [4.07, 3.66, 2.88], [5.15, 13.07, 8.65], [6.95, 5.05, 11.39], [4.2, 11.68, 1.09], [9.2, 4.93, 14.76], [2.25, 4.78, 14.16], [2.54, 14.67, 3.18], [6.27, 13.01, 4.75], [12.49, 12.6, 7.99]]}}, "density": {"method": "The volume that VASP's r²SCAN+rVV10 gave after the learned potential's quench.", "known_error": "It was about 4% under the measured density in 32 chalcogenide glasses and films.", "g_per_cm3": 4.99}, "thermal_conductivity": {"method": "Calculated by the harmonic theory of Allen and Feldman, in r²SCAN+rVV10 without spin, by our plane-wave PAW DFT code. That relaxed the cell's atoms again at its volume, to 0.003 eV/Å, and found its force constants by perturbation theory, at 300 eV and Γ. They were interpolated to 4×4×4 wavevectors, with the long-ranged forces of the Born charges. A mode's diffusivity sums its couplings to the others by the heat flux, and we gave that sum's delta function a Gaussian's standard deviation of 0.31 meV, which is four spacings of the lower half of the modes. The modes have Bose–Einstein statistics, and the structure is frozen at every temperature. Anharmonicity, the long free paths of sound waves, any electrons' heat and a film's interfaces are left out.", "known_error": "It usually reads low, and it failed its check on changes. For about 35 chalcogenide glasses and films at room temperature, it gave a median of about 0.75 of the measured value, and 0.6 to 1.15 for eight in ten. Most bulk selenides read about 0.7, as did Ge₂Sb₂Te₅, the best-measured film, while one laboratory's films and two Te-rich glasses mostly read high. It followed the changes among bulk Ge–Ga–Se glasses, but among like tellurides it did worse than assuming none. Other temperatures are unchecked, and many such glasses soften or crystallise below 600 K.", "at_300_k_w_per_m_k": 0.125, "along_x_y_and_z_at_300_k_w_per_m_k": [0.123, 0.11, 0.141], "by_temperature_w_per_m_k": {"100 K": 0.117, "150 K": 0.122, "200 K": 0.123, "250 K": 0.124, "300 K": 0.125, "400 K": 0.125, "500 K": 0.126, "600 K": 0.126}}, "dielectric_response": {"method": "Perturbation theory in r²SCAN+rVV10 by our DFT code, on one shifted k-point, with the ions' part from the harmonic modes at Γ. One soft mode can dominate that part in a cell.", "known_error": "These weren't checked against measurements, and defect levels in a quenched cell's gap can inflate them. In 99 chalcogenide cells the electronic constant was a median 6% above that of a method in VASP, and the static one 9%. In this cell, the program warned that the k-points may be too few for this response.", "electronic_dielectric_constant": 11.1, "static_dielectric_constant": 19.2, "mean_born_charges_e": {"Ge": 2.38, "Se": -1.48, "Te": -0.24}}, "run_times": ["r²SCAN+rVV10 relaxation, perturbation theory with a field and Allen–Feldman sums in our DFT code (100 atoms): 2,115 s on 16 vCPUs (AMD EPYC)."]}